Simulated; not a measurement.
{"formula": "In2ClF", "space_group": "P2_1/m", "property": "orbital make-up of the electronic states", "method": {"name": "r²SCAN+rVV10, with Löwdin's projections of the states", "program": "our DFT code", "known_error": "In our tests on 61 crystals, our DFT code and VASP agreed within 0.05 eV on a centre and 1 point on a share nine times in ten, but another choice of orbitals often changes a share by 10 to 60% of itself, and typically moves a centre by 0.1 eV, or by 0.3 for an early metal's d and 0.7 for a metal's p."}, "notes": ["Our DFT code projects the states on free atoms' orbitals, made orthogonal by Löwdin's method, and our own script averages over energy, so counts and shares are approximate.", "A shell's centre is the mean energy of the middle 80% of its filled states, over all its element's atoms, and its marks are the means around their 10% and 90% points. Its count includes its share of the bonds, so a formally empty shell has one too.", "What a shell has below the lowest energy that is counted, as in the 2s bands of N, O and F, is left out, so its count can be short.", "Energies are from the valence-band top, and states are counted down to −12 eV, or −17 for In 5s. A shell may have gaps between its marks, so its centre is a mean and needn't be a level. Weight in a distant band can pull a mark far out, and the centre too.", "The shares of the highest filled and the lowest empty state are means over any states that are degenerate with them. Those within 0.3 eV can differ, since a flatter band nearby can outweigh that state.", "The rest of the states lies in shells that aren't named, such as most elements' outer s, or in no orbital, as between the atoms.", "These states are calculated without spin–orbit coupling, which would split In 5p."], "caution": "The crystal's structure or ground state is in some doubt; see the notes after the results.", "structure": {"cell": {"a": 6.403, "b": 3.94, "c": 7.513, "beta": 93.86}, "sites": [["In", "2e", 0.0532, 0.25, 0.1883], ["In", "2e", 0.3838, 0.25, 0.7822], ["Cl", "2e", 0.7719, 0.25, 0.5865], ["F", "2e", 0.4064, 0.25, 0.1141]], "relaxed_in": "r²SCAN+rVV10", "starting_structure": "a calculated one from the Alexandria database"}, "values": {"filled_shells": {"In 5s": {"electrons_per_atom": 1.6, "centre_eV": -3.91, "lower_mark_eV": -7.5, "upper_mark_eV": -1.2}, "In 5p": {"electrons_per_atom": 0.9, "centre_eV": -4.7, "lower_mark_eV": -7.1, "upper_mark_eV": -2.0}, "Cl 3p": {"electrons_per_atom": 5.4, "centre_eV": -4.7, "lower_mark_eV": -6.3, "upper_mark_eV": -3.0}, "F 2p": {"electrons_per_atom": 5.6, "centre_eV": -6.39, "lower_mark_eV": -7.5, "upper_mark_eV": -4.5}}, "shares_within_0.3_eV_of_the_valence_band_top_percent": {"In 5s": 67, "Cl 3p": 18, "F 2p": 8, "In 5p": 5, "the rest": 2}, "shares_within_0.3_eV_of_the_conduction_band_bottom_percent": {"In 5p": 76, "In 5s": 9, "Cl 3p": 3, "F 2p": 2, "the rest": 10}, "shares_of_the_highest_filled_state_percent": {"In 5s": 71, "Cl 3p": 18, "F 2p": 9, "In 5p": 1, "the rest": 1}, "shares_of_the_lowest_empty_state_percent": {"In 5p": 80, "In 5s": 7, "F 2p": 1, "Cl 3p": 1, "the rest": 11}}, "ground_state": {"method": "r²SCAN+rVV10", "program": "our DFT code", "energy_above_hull_meV_per_atom": 41, "magnetic_order": "none"}, "notes_on_the_results": {"notes": ["The remaining notes are on the crystal's structure and ground state.", "In r²SCAN+rVV10, a gap as narrow as this crystal's is often half the real one, or less."]}, "run_times": {"this_property": ["Our DFT code, r²SCAN+rVV10 single point with density of states (8 atoms, 160 k-points, 1,008-point k-mesh for the density of states): 21 s on 16 vCPUs (Intel Xeon)."]}}